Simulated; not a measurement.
{"material": "amorphous AlNbO₄ on monolayer WSe₂", "family": "amorphous insulators on monolayer channels", "design": {"channel": "WSe2", "host": "Nb", "guest": "Al", "share": 0.5, "nitrogen": 0}, "what": "one cell of amorphous AlNbO₄", "formula": "Al18Nb18O72", "method": "Quenched from the melt with the learned potential PET-MAD, which also gave the vibrations, and relaxed with its cell in r²SCAN (our DFT code). The gap with vibrations is from one snapshot, so its difference from the gap at rest is noisy. A gap is at Γ. It passes over one filled level for every 20 anions, and up to as many empty ones that are spread over fewer than ten atoms. Our DFT code is version 0.2.0, and VASP is version 6.6.1, in our patched build r10. PET-MAD gives forces in two ways, as the gradient of its energy and by a quicker direct prediction, which needn't agree with it. This cell was quenched with the gradient, and the glasses in the method's own check against measurements with the direct forces. The optical permittivity is from r²SCAN in VASP.", "check_against_measurements": {"summary": "This method failed its check, against 20 barriers for holes by photoemission on MoS₂ and WS₂ of one or more layers. A change of insulator was 1.31 eV off (root mean square), where 0.5 was allowed and predicting no change gives 1.28. The values were 1.0 eV off, and the worst, one each of TiO₂ and ZnO, 2.5 eV. Three changes of channel on silica were 0.95 eV off, against 0.57. Six conduction edges by internal photoemission were from 0.4 eV too low to 1.4 eV too high. These figures are from before hydrogen was tethered to the anions in the melt. The channel's gap, which the barrier for electrons subtracts, is unchecked, as are the density, the permittivity and the bonds.", "properties": {}}, "caveats": ["By our own rule, a cell is partly crystallised if its cations' strongest Bragg peak is over half a perfect crystal's. Glassy ones have 0.15 to 0.4 of it, and some lie between.", "The hybrid's gaps of these glasses can miss those of real films by about 2 eV either way. Silica's is 9.9 eV against a measured 8.9 (Afanas'ev and Stesmans, 2000)."], "quench_ps": 14.4, "partly_crystallised": false, "density_g_cm3": 3.4, "optical_permittivity_zz": 3.284, "gap_ev": {"r2scan": 3.914, "hse06": 5.003, "dielectric_dependent_pbe0": 6.284, "dielectric_dependent_pbe0_with_vibrations": 6.013}, "cations": {"Al": {"anions_around": 4.333, "median_bond_angstrom": 1.785}, "Nb": {"anions_around": 5.222, "median_bond_angstrom": 1.925}}, "largest_force_left_ev_angstrom": 0.031, "structure_from_learned_potential": {"lattice_angstrom": [[11.77, 0.0, 0.0], [0.0, 11.77, 0.0], [0.0, 0.0, 11.77]], "sites_fractional": [["O", 0.9335, 0.1472, 0.6542], ["O", 0.3261, 0.1007, 0.0218], ["Al", 0.173, 0.4693, 0.7017], ["O", 0.7422, 0.2689, 0.2146], ["O", 0.0471, 0.7505, 0.5698], ["O", 0.3497, 0.7978, 0.006], ["O", 0.4379, 0.3327, 0.5258], ["O", 0.5524, 0.3687, 0.3145], ["O", 0.3965, 0.5671, 0.0634], ["Nb", 0.6652, 0.9175, 0.8293], ["O", 0.8015, 0.037, 0.195], ["Nb", 0.038, 0.1374, 0.0216], ["O", 0.5789, 0.4045, 0.0677], ["O", 0.428, 0.4133, 0.8808], ["O", 0.1556, 0.2006, 0.9458], ["O", 0.895, 0.598, 0.5216], ["O", 0.665, 0.4718, 0.5041], ["O", 0.0483, 0.4013, 0.2925], ["Nb", 0.8846, 0.6876, 0.2293], ["O", 0.3519, 0.0857, 0.2984], ["O", 0.9637, 0.9664, 0.5012], ["O", 0.3595, 0.2023, 0.8003], ["Nb", 0.4436, 0.5374, 0.7674], ["Al", 0.2993, 0.4077, 0.5002], ["Nb", 0.594, 0.2992, 0.1824], ["Al", 0.9197, 0.578, 0.6737], ["O", 0.2393, 0.5737, 0.2458], ["O", 0.7589, 0.1071, 0.5037], ["Nb", 0.9154, 0.1127, 0.5016], ["O", 0.5702, 0.3992, 0.7274], ["Nb", 0.6941, 0.929, 0.1553], ["Nb", 0.0713, 0.6232, 0.4836], ["Nb", 0.0981, 0.516, 0.1757], ["Al", 0.8532, 0.1755, 0.2194], ["Al", 0.6329, 0.061, 0.5758], ["O", 0.2009, 0.9339, 0.5521], ["O", 0.8102, 0.8628, 0.8571], ["O", 0.4354, 0.6659, 0.8449], ["O", 0.5874, 0.2021, 0.9037], ["Al", 0.6646, 0.4898, 0.6584], ["O", 0.0191, 0.6327, 0.3322], ["O", 0.6786, 0.7036, 0.5009], ["Nb", 0.3614, 0.8445, 0.8361], ["Al", 0.9458, 0.8214, 0.8249], ["O", 0.9515, 0.5922, 0.1244], ["O", 0.268, 0.9684, 0.8449], ["O", 0.1414, 0.0066, 0.3414], ["Al", 0.2569, 0.1183, 0.8654], ["Al", 0.4755, 0.0084, 0.3498], ["O", 0.6892, 0.0232, 0.7204], ["Al", 0.3184, 0.8314, 0.5344], ["O", 0.766, 0.7837, 0.1657], ["O", 0.5345, 0.1052, 0.449], ["Al", 0.4362, 0.4296, 0.0296], ["O", 0.6304, 0.793, 0.7341], ["O", 0.5385, 0.1648, 0.6521], ["O", 0.215, 0.3466, 0.6216], ["O", 0.2061, 0.5283, 0.4662], ["Nb", 0.5078, 0.2561, 0.794], ["Nb", 0.0978, 0.9098, 0.2259], ["O", 0.0833, 0.1928, 0.4926], ["O", 0.2194, 0.7326, 0.8172], ["O", 0.9431, 0.2226, 0.1109], ["O", 0.2415, 0.3172, 0.3897], ["O", 0.5921, 0.9162, 0.5455], ["O", 0.3134, 0.5263, 0.6789], ["Nb", 0.3315, 0.6379, 0.3768], ["Al", 0.533, 0.422, 0.4477], ["O", 0.7962, 0.5113, 0.7088], ["O", 0.1675, 0.6359, 0.0491], ["O", 0.497, 0.9176, 0.8592], ["O", 0.3764, 0.9285, 0.4322], ["O", 0.3868, 0.825, 0.6716], ["Nb", 0.1088, 0.2609, 0.332], ["O", 0.4048, 0.7102, 0.2544], ["Al", 0.7605, 0.5873, 0.4585], ["Al", 0.1842, 0.2008, 0.6075], ["O", 0.9661, 0.6784, 0.7766], ["Al", 0.0109, 0.0749, 0.7579], ["O", 0.2076, 0.8103, 0.1975], ["Al", 0.0631, 0.8946, 0.589], ["O", 0.9639, 0.8317, 0.259], ["O", 0.0553, 0.5224, 0.6241], ["O", 0.5554, 0.5971, 0.6614], ["O", 0.4307, 0.7236, 0.4902], ["Nb", 0.1101, 0.6615, 0.8942], ["O", 0.1262, 0.5095, 0.8357], ["O", 0.1739, 0.1974, 0.2001], ["Nb", 0.3425, 0.1752, 0.1524], ["O", 0.222, 0.7357, 0.4476], ["O", 0.0755, 0.9998, 0.0961], ["O", 0.1493, 0.1307, 0.7356], ["O", 0.5718, 0.9429, 0.2554], ["O", 0.3018, 0.1371, 0.5335], ["O", 0.513, 0.163, 0.1683], ["O", 0.1286, 0.4137, 0.0785], ["Al", 0.2609, 0.0254, 0.4331], ["O", 0.3708, 0.3282, 0.1189], ["O", 0.6599, 0.9483, 0.0064], ["Al", 0.4437, 0.185, 0.5354], ["O", 0.4111, 0.508, 0.4312], ["O", 0.0104, 0.9246, 0.729], ["O", 0.9586, 0.0874, 0.8961], ["Nb", 0.5653, 0.7683, 0.5859], ["O", 0.7878, 0.5993, 0.3135], ["O", 0.9398, 0.1813, 0.342], ["Nb", 0.3177, 0.6911, 0.1131], ["O", 0.0263, 0.7907, 0.9454]]}, "structure_after_r2scan": {"lattice_angstrom": [[11.75, -0.179, -0.023], [-0.179, 11.925, -0.044], [-0.023, -0.044, 11.538]], "sites_fractional": [["O", 0.936, 0.1476, 0.6592], ["O", 0.3283, 0.0951, 0.021], ["Al", 0.1688, 0.4691, 0.6997], ["O", 0.7423, 0.268, 0.1984], ["O", 0.0433, 0.7517, 0.5621], ["O", 0.3489, 0.7953, 0.0046], ["O", 0.4361, 0.3342, 0.5309], ["O", 0.5581, 0.3583, 0.318], ["O", 0.3896, 0.5649, 0.0603], ["Nb", 0.6683, 0.919, 0.8343], ["O", 0.806, 0.0378, 0.2047], ["Nb", 0.048, 0.1391, 0.0289], ["O", 0.5755, 0.4144, 0.0714], ["O", 0.4231, 0.4121, 0.8794], ["O", 0.1646, 0.2007, 0.9465], ["O", 0.8929, 0.5969, 0.5183], ["O", 0.6633, 0.4772, 0.5032], ["O", 0.0496, 0.4008, 0.2943], ["Nb", 0.8813, 0.686, 0.2196], ["O", 0.3508, 0.0843, 0.2996], ["O", 0.9636, 0.968, 0.5019], ["O", 0.3616, 0.2015, 0.7963], ["Nb", 0.4419, 0.5365, 0.7656], ["Al", 0.2982, 0.4106, 0.5053], ["Nb", 0.593, 0.2996, 0.1762], ["Al", 0.9193, 0.5795, 0.6717], ["O", 0.2345, 0.5745, 0.2441], ["O", 0.7598, 0.1054, 0.506], ["Nb", 0.9165, 0.1119, 0.504], ["O", 0.5708, 0.4056, 0.7316], ["Nb", 0.6984, 0.9295, 0.1607], ["Nb", 0.0711, 0.6236, 0.4788], ["Nb", 0.0915, 0.5149, 0.1719], ["Al", 0.8523, 0.1792, 0.2201], ["Al", 0.6323, 0.0635, 0.5793], ["O", 0.2025, 0.9296, 0.5528], ["O", 0.8121, 0.8641, 0.8611], ["O", 0.4299, 0.663, 0.8429], ["O", 0.5813, 0.2177, 0.9184], ["Al", 0.6639, 0.4962, 0.6599], ["O", 0.0155, 0.6284, 0.3261], ["O", 0.681, 0.7078, 0.4993], ["Nb", 0.361, 0.8438, 0.836], ["Al", 0.9464, 0.8222, 0.8288], ["O", 0.9471, 0.5889, 0.1152], ["O", 0.273, 0.9671, 0.8406], ["O", 0.1421, 0.0003, 0.3416], ["Al", 0.26, 0.115, 0.8637], ["Al", 0.4759, 0.01, 0.3489], ["O", 0.6881, 0.026, 0.7262], ["Al", 0.3184, 0.8301, 0.5325], ["O", 0.7652, 0.7853, 0.1611], ["O", 0.5339, 0.1063, 0.4526], ["Al", 0.4324, 0.4307, 0.031], ["O", 0.6326, 0.7948, 0.7347], ["O", 0.545, 0.1715, 0.6563], ["O", 0.2079, 0.345, 0.6236], ["O", 0.2056, 0.5277, 0.4652], ["Nb", 0.5084, 0.2632, 0.7988], ["Nb", 0.1002, 0.9048, 0.2226], ["O", 0.0868, 0.1875, 0.4911], ["O", 0.2162, 0.7341, 0.8092], ["O", 0.9507, 0.2226, 0.116], ["O", 0.2418, 0.3188, 0.3906], ["O", 0.5923, 0.9185, 0.546], ["O", 0.3126, 0.5207, 0.6703], ["Nb", 0.3322, 0.634, 0.3778], ["Al", 0.5314, 0.4214, 0.4475], ["O", 0.7958, 0.515, 0.7137], ["O", 0.1635, 0.6344, 0.0473], ["O", 0.5008, 0.912, 0.864], ["O", 0.3767, 0.9274, 0.4305], ["O", 0.3914, 0.8241, 0.6695], ["Nb", 0.1077, 0.2619, 0.3312], ["O", 0.4062, 0.7069, 0.2532], ["Al", 0.7579, 0.592, 0.4551], ["Al", 0.1865, 0.1988, 0.6089], ["O", 0.9655, 0.682, 0.7752], ["Al", 0.0116, 0.0721, 0.7614], ["O", 0.2103, 0.8085, 0.1965], ["Al", 0.0618, 0.8938, 0.5875], ["O", 0.9648, 0.8252, 0.2575], ["O", 0.0531, 0.5244, 0.6216], ["O", 0.5549, 0.5992, 0.6608], ["O", 0.4306, 0.7226, 0.4878], ["Nb", 0.1069, 0.6634, 0.8908], ["O", 0.1215, 0.5117, 0.8347], ["O", 0.1724, 0.1938, 0.1981], ["Nb", 0.3425, 0.1723, 0.1527], ["O", 0.2218, 0.731, 0.4472], ["O", 0.0804, 0.9977, 0.0942], ["O", 0.1516, 0.1248, 0.7359], ["O", 0.5736, 0.9432, 0.258], ["O", 0.3041, 0.1363, 0.5363], ["O", 0.5114, 0.1618, 0.1708], ["O", 0.1216, 0.4122, 0.0748], ["Al", 0.2626, 0.0228, 0.4345], ["O", 0.3719, 0.3242, 0.1185], ["O", 0.6642, 0.9573, 0.0111], ["Al", 0.4461, 0.188, 0.5393], ["O", 0.4118, 0.5051, 0.4271], ["O", 0.0104, 0.9238, 0.7304], ["O", 0.9639, 0.086, 0.9031], ["Nb", 0.5674, 0.7714, 0.585], ["O", 0.7823, 0.6012, 0.3068], ["O", 0.936, 0.1905, 0.3473], ["Nb", 0.3153, 0.688, 0.1124], ["O", 0.0282, 0.7903, 0.9498]]}, "run_times": ["r²SCAN and HSE06 on the channel in our DFT code, 2 runs (3 to 12 atoms): 24 to 45 s each on 16 vCPUs (AMD EPYC, Intel Xeon).", "melt and quench of the film with PET-MAD, 16 runs (138 atoms): 1,612 to 2,773 s each on 4 vCPUs (AMD EPYC).", "relaxation of the sheet on the film with PET-MAD and D3, 16 runs (174 atoms): 408 to 718 s each on 4 vCPUs (AMD EPYC).", "r²SCAN+rVV10 relaxation of the stack in our DFT code, 16 runs (174 atoms): 78 to 182 s each on 16 vCPUs (AMD EPYC).", "melt, quench and vibrations of the glass with PET-MAD, on its energy's gradient, 6 runs (108 atoms): 4,153 to 4,322 s each on 4 vCPUs (AMD EPYC).", "r²SCAN relaxation of the glass in our DFT code, 6 runs (108 atoms): 162 to 330 s each on 16 vCPUs (AMD EPYC, Intel Xeon).", "levels of the glass in our DFT code, once with HSE06 and twice with dielectric-dependent PBE0, 6 runs (108 atoms): 221 to 320 s each on 16 vCPUs (AMD EPYC, Intel Xeon)."]}